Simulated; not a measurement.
{"formula": "Cr3Ta8O24", "space_group": "Pmm2", "property": "band gap", "method": {"name": "HSE06, without phonons or spin–orbit coupling", "program": "dft", "known_error": "In our tests HSE06 left no gap in two magnets that are measured to have one of about 1 eV or more."}, "notes": ["The calculation keeps the crystal's symmetry, so it could miss a gap that needs orbitals or charges to order, or atoms to pair.", "The remaining notes are on the crystal's structure and ground state.", "r²SCAN+U can choose the wrong magnetic order, or give one to a crystal that really has none."], "caution": "The crystal's structure or ground state is in some doubt; see the notes after the results.", "values": {"band_gap_eV": 0.0, "sizes_of_the_largest_moments_within_atomic_spheres_μB": {"Cr": 2.68}}, "structure": {"cell": {"a": 6.675, "b": 6.674, "c": 9.111}, "sites": [["Cr", "1a", 0, 0, 0], ["Cr", "1b", 0, 0.5, 0.4947], ["Cr", "1c", 0.5, 0, 0.5003], ["Ta", "1a", 0, 0, 0.3335], ["Ta", "1a", 0, 0, 0.6669], ["Ta", "1b", 0, 0.5, 0.162], ["Ta", "1b", 0, 0.5, 0.8275], ["Ta", "1c", 0.5, 0, 0.1691], ["Ta", "1c", 0.5, 0, 0.8066], ["Ta", "1d", 0.5, 0.5, 0.3629], ["Ta", "1d", 0.5, 0.5, 0.9902], ["O", "2e", 0.1946, 0, 0.4986], ["O", "2e", 0.195, 0, 0.8309], ["O", "2e", 0.1983, 0, 0.168], ["O", "2f", 0.2853, 0.5, 0.484], ["O", "2f", 0.2876, 0.5, 0.8557], ["O", "2f", 0.3022, 0.5, 0.1665], ["O", "2g", 0, 0.2988, 0.3279], ["O", "2g", 0, 0.301, 0.6659], ["O", "2g", 0, 0.3025, 0.0017], ["O", "2h", 0.5, 0.1898, 0.6641], ["O", "2h", 0.5, 0.1968, 0.0038], ["O", "2h", 0.5, 0.197, 0.3265]], "relaxed_in": "r²SCAN+U (U = 1 eV on Cr)", "starting_structure": "a calculated one from the Materials Project"}, "ground_state": {"method": "r²SCAN+U", "program": "dft", "energy_above_hull_meV_per_atom": 51, "band_gap_eV": 0.0, "band_gap_with_spin_orbit_eV": 0.0, "magnetic_order": "ferrimagnetic", "kind_of_order_is_decided_in_this_method": false}, "notes_on_the_results": {"notes": ["Neither spin has a gap at the Fermi level in HSE06.", "The remaining notes are on the crystal's structure and ground state.", "The lowest calculated mixture of competing phases rests on the fitted energy of Cr, with which that metal's compounds are usually off by 0.1 eV for each of its atoms, and seldom by over 0.3. Alloys and other metal-rich compounds of Cr are left out in r²SCAN+U, and one of them might lower the mixture.", "The magnetic order is undecided, since the lowest states are too close to rank with confidence.", "The ground state's Fermi level lies about 0.6 eV above a gap of about 1.3 eV, with 1 electron between them for every 35 atoms.", "The crystal comes out as a metal with its U, which suits insulators: a U favours moments, and an order of charges or orbitals that would open a gap can be missed."]}, "run_times": {"this_property": ["HSE06 single point with band energies, 2 runs (35 atoms, 32 k-points, bands at 6 k-points, spin-polarised): 1.8 to 2.1 min each on 32 vCPUs (AMD EPYC).", "PBEsol+U single point, 6 runs (35 atoms, 8 k-points, spin-polarised): 21 to 51 s each on 4 vCPUs (AMD EPYC), summing to 3.8 min.", "PBEsol+U search for the lowest filling of the orbitals (35 atoms, 8 k-points, spin-polarised, light settings): 3.8 min on 4 vCPUs (AMD EPYC).", "Together these used 2.6 vCPU-hours."]}}